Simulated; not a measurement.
{"formula": "Sr2Au2Al", "space_group": "Fdd2", "property": "relaxed structure and formation energy", "method": {"name": "r²SCAN", "program": "our DFT code", "known_error": "On alloys and other crystals with few anions or none in our tests, it missed measured formation enthalpies by 0.05 eV per atom and volumes by 1.5% on average. Its competing phases and elements may have used any of our builds. Put on one zero, their energies agreed within 0.13 meV per atom in nine of ten, but about one magnetic run in fifty ended in another state."}, "notes": ["A learned potential took the relaxation's first steps, and DFT finished it. No distortion of lower symmetry was looked for, except any that an order of spins or orbitals brings, so the crystal may be unstable against one.", "The values with spin–orbit coupling rest on a further run, with no atom moved. All the others leave it out. In our tests on six compounds, our DFT code and VASP differed by 0.01 eV per atom on average in the coupling's effect on the formation energy.", "The hull is built from a list of measured and predicted phases of these elements, in the same method. Most of those were relaxed by a learned potential and then loosely by DFT, which in a few left the potential's cell as it was.", "In our tests the cohesive energies of 22 transition metals missed by 0.4 eV per atom on average, and a compound carries its elements' errors in proportion.", "The states at the Fermi level are averaged over about 0.1 eV.", "The formation energy is relative to fcc Sr (ferromagnetic in r²SCAN, unlike the real metal; the moments lower that metal by about 8 meV per Sr atom), fcc Au and fcc Al."], "values": {"formation_energy_eV_per_atom": -0.701, "energy_above_hull_meV_per_atom": 37, "cohesive_energy_eV_per_atom": 3.51, "band_gap_eV": 0.0, "states_at_fermi_level_per_eV_per_atom": 0.67, "unenhanced_sommerfeld_coefficient_mJ_per_K2_per_mol_of_atoms": 1.58, "density_g_per_cm3": 7.4, "volume_Å3_per_atom": 26.76, "magnetic_order": "none", "formation_energy_with_spin_orbit_eV_per_atom": -0.716, "band_gap_with_spin_orbit_eV": 0.0, "states_at_fermi_level_with_spin_orbit_per_eV_per_atom": 0.65, "dimensions_of_bonding": 3, "is_polar": true, "nearest_neighbours_Å": {"Au–Al": 2.61, "Sr–Au": 3.22}, "neighbours": {"Sr": "6 Au at 3.22 to 3.51 Å, 4 Al (1 at 3.50, 1 at 3.73 and 2 at 3.80 Å) and 5 Sr (2 at 3.87, 2 at 4.00 and 1 at 4.01 Å)", "Au": "2 Al at 2.61 and 2.63 Å (150° apart), 2 Au at 3.18 Å and 6 Sr at 3.22 to 3.51 Å", "Al": "4 Au (2 at 2.61 and 2 at 2.63 Å) and 8 Sr (2 at 3.50, 2 at 3.73 and 4 at 3.80 Å) [icosahedron]"}, "lowest_mixture_of_other_formulas": [{"formula": "SrAuAl", "space_group": "P2_13", "share_of_atoms": 0.6, "formation_energy_eV_per_atom": -0.682, "structure_is_from": "Alexandria"}, {"formula": "SrAu", "space_group": "P2_1/m", "share_of_atoms": 0.4, "formation_energy_eV_per_atom": -0.822, "structure_is_from": "the Materials Project"}], "energy_above_that_mixture_meV_per_atom": 37}, "structure": {"cell": {"a": 11.148, "b": 15.75, "c": 6.097}, "sites": [["Sr", "16b", 0.0834, 0.2024, 0], ["Au", "16b", 0.0909, 0.1295, 0.4935], ["Al", "8a", 0, 0, 0.2793]], "relaxed_in": "r²SCAN", "before_relaxation": {"source": "a calculated one, made by putting other elements into a structure from the Materials Project or the Crystallography Open Database and relaxing it with the learned potential PET-OMat", "space_group": "Fdd2", "cell": {"a": 11.244, "b": 15.763, "c": 6.18}, "sites": [["Sr", "16b", 0.0853, 0.2014, 0], ["Au", "16b", 0.0901, 0.1301, 0.4942], ["Al", "8a", 0, 0, 0.2769]]}}, "notes_on_the_results": {"notes": ["Another structure of this formula, one from Alexandria in space group C2/m, lies 1 meV per atom above the crystal, which counts as a tie, and has nearly the same volume.", "No lower state came from starting with parallel or opposed spins."]}, "run_times": {"relaxation_and_ground_state": ["The learned potential PET-MAD, first guess at the structure, which DFT may not use (10 atoms): 11 s on 4 vCPUs (AMD EPYC).", "Our DFT code, r²SCAN single point, 6 runs (10 atoms): from 17 s (144 k-points, light settings) to 47 s (144 k-points, spin-polarised, light settings) on 4 vCPUs (AMD EPYC), summing to 3.4 min.", "Our DFT code, r²SCAN single point, 5 runs (spin-polarised, light settings): from 12 s (10 atoms, 144 k-points) to 30 s (20 atoms, 72 k-points) on 16 vCPUs (AMD EPYC), summing to 1.7 min.", "Our DFT code, r²SCAN relaxation (10 atoms, 160 k-points, 5 steps): 17 s on 16 vCPUs (AMD EPYC).", "Our DFT code, r²SCAN single point with band energies (10 atoms, 192 k-points, bands at 160 k-points): 23 s on 16 vCPUs (AMD EPYC).", "Our DFT code, r²SCAN single point with density of states (10 atoms, 75 k-points, 600-point k-mesh for the density of states): 12 s on 16 vCPUs (AMD EPYC).", "Our DFT code, r²SCAN+SOC single point with density of states (10 atoms, 75 k-points, 600-point k-mesh for the density of states): 32 s on 16 vCPUs (AMD EPYC).", "Together these used 64 vCPU-minutes."]}}